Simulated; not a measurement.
{"property": "core-level binding energies and their shifts (XPS)", "surface": "hydroxylated β-Ga₂O₃(010), with 5.8 terminal OH and 5.8 bridging OH per nm²", "species": "MoF6 (molybdenum hexafluoride), adsorbed whole. Its Mo is bonded to 1 O of the surface; 3 of its F are each bonded to 1 Ga of the surface. Within the slab 1 O–H bond opened and 1 O–H bond formed.", "series": ["Core levels after adsorption of compounds of Mo on hydroxylated β-Ga₂O₃(010), with 5.8 terminal OH and 5.8 bridging OH per nm², changing the ligands", "Core levels after adsorption of the compounds MF6 on hydroxylated β-Ga₂O₃(010), with 5.8 terminal OH and 5.8 bridging OH per nm², changing the central atom M", "Core levels after adsorption of MoF6 on hydroxylated crystalline oxides, changing the oxide", "Core levels after adsorption of MoF6 on β-Ga₂O₃(010), changing how the surface is ended"], "slab": "The slab was cut from the bulk crystal, with 6 planes, of which the lowest 2 are held. Water was split on it, at places that were sought with the learned potential PET-MAD and ranked in r²SCAN+rVV10. Its back has the same ending, which is held too. Here its cell has 32 H, 88 O, 48 Ga, Mo and 6 F in all, on 1.37 nm², which makes 0.73 of the added species per nm². The clean face is metastable, as a rearranged form of a slab of 168 atoms lies about 0.9 eV lower in r²SCAN+rVV10.", "definition": "A binding energy is the energy that takes one electron out of that atom's core shell, with the other electrons relaxed and the nuclei held, as in the main line of an X-ray photoelectron spectrum (XPS). It counts from the clean face's vacuum level, with the substrate's own lines held where they are on the clean face, as spectra are aligned in practice. A measured spectrum counts from the sample's Fermi level, and so lies several eV lower, so it's the distances between the lines here, the substrate's included, that compare with one. A shift is this line less the other, so that a positive one is a higher binding energy. Its initial-state part is the change in the depth of the shell's Kohn–Sham level without a hole, and its final-state part is the rest, which is negative where the hole is better screened. Satellites, multiplets and vibrations are left out.", "method": "Plane-wave PAW DFT in VASP 6.6.1, in r²SCAN, HSE06 and PBEsol, all on that one structure, with a cutoff of 450 eV, real-space projectors, Gaussian smearing of 0.05 eV, the Γ point, and the Coulomb kernel cut off across the vacuum. The PAW files are H, O, Ga_d, Mo_sv and F. Each energy is the difference of two self-consistent total energies, with and without the hole (ΔSCF). The hole is spherical and has no spin, and the rest of the core is frozen. The runs have no spin. The electron leaves the slab. Our own classical correction turns the thin slab, with a hole in every cell, into a thick solid with one hole. It treats the hole as a charge in a layered dielectric (after Komsa and Pasquarello, Phys. Rev. Lett. 110, 095505, 2013), whose permittivity is the slab's own answer to a field in r²SCAN. With a hole the bands' fillings are held, with few or no empty bands, so VASP's warnings of too few bands and of their order are expected. The energy is minimised until a step gains under 3 meV, or for at most 16 steps (twice, if those still gain over 30), in PBEsol from the ground state's orbitals, and then in each other functional from the last one's. That aims at the state which grows out of the ground state, though where the hole pulls an empty level down, electrons can drift into it. Charges are Bader's, from critic2, and count the hole's own. They're only a rough guide to a shift, since a hole makes its atom's basin swell, and the border between two atoms of one element moves easily. So a species' gain of Bader electrons overstates what the hole draws from the slab, most of all where its atom is bonded to the surface. A bond here is a distance within about 0.4 Å of the sum of two covalent radii.", "scale": "", "known_errors": "Our lab check was on OH, water and small molecules on oxides, half of them on TiO₂. r²SCAN missed 14 measured shifts between two lines of one element in one sample by 0.30 eV on average, or 11% of their mean size (HSE06 by 0.31 eV and PBEsol by 0.29 eV), and by 1.1 at most, and had the right sign in 14 of the 14 of 0.2 eV or more. It missed 4 distances between lines of unlike elements by 0.34 eV on average, or 0.16% (HSE06 by 0.26 eV and PBEsol by 0.53 eV), and by 0.5 at most. That met our own marks. It had no case like this one, with such a species on this sort of substrate, so these values' errors may be larger. A transition metal's own line in a compound is less sure: r²SCAN missed 6 measured shifts of Ti, Cr, Fe and Co between gases by 0.45 eV on average, or 18% (HSE06 by 0.30 eV). The scale of Mo and Ga is set in a metallic crystal, and carries over to other materials less well. On such scales r²SCAN's binding energies of gases were off from measurements by -0.1 to +0.1 eV for Sn, -1.2 to -0.3 eV for Ti, -1.1 to -0.3 eV for Cr, +0.3 to +0.4 eV for Fe and +0.2 to +0.9 eV for Co (at most 0.3%), and no other element was tested. A distance between such a line and another element's has that error too, and shifts between like compounds should be surer. On the molecules by which we chose the PAW files, r²SCAN's shifts differed on average from those of all-electron PySCF, whose whole core relaxes, by 0.17 eV for Mo (3%; 4 molecules; 0.04 eV in the final-state part alone), 0.03 eV for F (3%; 8 molecules; 0.01 eV in the final-state part alone), 0.04 eV for Ga (2%; 4 molecules; 0.29 eV in the final-state part alone) and 0.03 eV for O (2%; 8 molecules; 0.05 eV in the final-state part alone). In tests on a few insulators and semiconductors, a line moved by 0.03 eV on average and 0.16 at most with the holes twice as far apart, at the same coverage (21 holes, in PBEsol); by 0.03 eV on average and 0.10 at most with a thicker slab (9 holes, in PBEsol); by 0.01 eV on average and 0.08 at most with a finer k-mesh (15 holes, in PBEsol); by 0.03 eV on average and 0.13 at most with a cutoff of 600 eV and exact projectors (9 holes, in r²SCAN). Between our thin slabs of one compound, the distance of the substrate's own lines from each other varies by up to about 0.4 eV (0.7 in SrTiO₃). No shift of a surface species from a free molecule was checked against measurements, and such a one also has the error of the face's vacuum level. The lines are for this coverage, and include the field of the species in the other cells. In three PBEsol tests outside metals, a quarter of the coverage moved a line by 0.14 to 0.37 eV, or 14 to 27% of the species' change to the vacuum level. A line also depends on its structure: bonds 0.02 Å shorter moved one molecule's Hf 4f by 0.22 eV.", "substrate": {"about": "Its own lines are of a hole on one atom near the clean slab's middle, which is only 6 Å under its outermost atoms, moved by their initial-state shifts to the mean of that element's atoms there.", "binding_energy_eV": {"Ga 2p3/2": {"r²SCAN": 1122.49, "HSE06": 1122.66, "PBEsol": 1122.23}, "O 1s": {"r²SCAN": 535.74, "HSE06": 535.76, "PBEsol": 535.77}}, "standard_deviation_of_those_atoms'_levels_in_r²SCAN_eV": {"Ga": 0.1, "O": 0.19}, "electronic_permittivity_in_the_slab's_middle_in_r²SCAN": 3.8, "change_of_the_vacuum_level_from_the_clean_face's_in_r²SCAN_eV": 0.23}, "lines": [{"line": "Mo 3d5/2", "atom": "Mo1", "which_is": "Mo in MoF6, bonded to 6 F, and to O of the surface", "atoms_like_it_with_itself": 1, "bond_lengths_ang": {"F": [1.83, 1.84, 1.86, 1.94, 2.07, 2.1], "surface O": [1.81]}, "height_over_the_clean_face's_outermost_heavy_atom_ang": 0.1, "rerun": "So r²SCAN and HSE06 were run again from r²SCAN's own ground state, which stops sooner, with less of that transfer, and those are the values here. Where a transfer is real, the first value may be the better one. PBEsol's correction for the images takes the new dipole too. At first r²SCAN gave 239.49 eV.", "doubt": "Its energy was slow to settle, probably as electrons drifted into a level that the hole pulls down. So every functional's value may include some or all of that transfer, and a measured line may be split, or lie higher. The functionals differ by over 1 eV, which is far more than usual.", "binding_energy_eV": {"r²SCAN": 239.97, "HSE06": 241.22, "PBEsol": 238.93}, "shifts": [{"from": "free MoF6's Mo bonded to 6 F", "eV": {"r²SCAN": -3.71, "HSE06": -3.61, "PBEsol": -3.99}, "initial-state_part_in_r²SCAN_eV": -0.99, "final-state_part_in_r²SCAN_eV": -2.72}], "in_r²SCAN": {"bader_charge_without_and_with_the_hole_e": [3.08, 2.75], "species'_gain_of_bader_electrons_with_the_hole": 0.85, "correction_for_the_hole's_images_already_included_eV": 2.31}}, {"line": "F 1s", "atom": "F2", "which_is": "F in MoF6, bonded to Mo, and to Ga of the surface", "atoms_like_it_with_itself": 3, "bond_lengths_ang": {"Mo": [2.07], "surface Ga": [2.01]}, "height_over_the_clean_face's_outermost_heavy_atom_ang": -0.2, "binding_energy_eV": {"r²SCAN": 690.53, "HSE06": 690.63, "PBEsol": 690.4}, "shifts": [{"from": "free MoF6's F bonded to Mo", "eV": {"r²SCAN": -2.61, "HSE06": -2.58, "PBEsol": -2.7}, "initial-state_part_in_r²SCAN_eV": -1.37, "final-state_part_in_r²SCAN_eV": -1.24}], "in_r²SCAN": {"bader_charge_without_and_with_the_hole_e": [-0.68, -0.01], "species'_gain_of_bader_electrons_with_the_hole": 0.27, "range_of_the_like_atoms'_initial-state_shifts_from_this_one_eV": [-0.3, 0.35], "correction_for_the_hole's_images_already_included_eV": 2.46}}, {"line": "F 1s", "atom": "F3", "which_is": "F in MoF6, bonded to Mo", "atoms_like_it_with_itself": 1, "bond_lengths_ang": {"Mo": [1.86]}, "height_over_the_clean_face's_outermost_heavy_atom_ang": 1.4, "doubt": "Its energy was slow to settle, probably as electrons drifted into a level that the hole pulls down. So every functional's value may include some or all of that transfer, and a measured line may be split, or lie higher. ", "binding_energy_eV": {"r²SCAN": 690.02, "HSE06": 690.21, "PBEsol": 689.93}, "shifts": [{"from": "free MoF6's F bonded to Mo", "eV": {"r²SCAN": -3.12, "HSE06": -3.0, "PBEsol": -3.17}, "initial-state_part_in_r²SCAN_eV": -1.58, "final-state_part_in_r²SCAN_eV": -1.54}], "in_r²SCAN": {"bader_charge_without_and_with_the_hole_e": [-0.55, 0.05], "species'_gain_of_bader_electrons_with_the_hole": 0.42, "correction_for_the_hole's_images_already_included_eV": 2.56}}, {"line": "F 1s", "atom": "F4", "which_is": "F in MoF6, bonded to Mo", "atoms_like_it_with_itself": 2, "bond_lengths_ang": {"Mo": [1.83]}, "height_over_the_clean_face's_outermost_heavy_atom_ang": 0.9, "doubt": "Its energy was slow to settle, probably as electrons drifted into a level that the hole pulls down. So every functional's value may include some or all of that transfer, and a measured line may be split, or lie higher. ", "binding_energy_eV": {"r²SCAN": 690.66, "HSE06": 690.88, "PBEsol": 690.55}, "shifts": [{"from": "free MoF6's F bonded to Mo", "eV": {"r²SCAN": -2.49, "HSE06": -2.33, "PBEsol": -2.55}, "initial-state_part_in_r²SCAN_eV": -0.72, "final-state_part_in_r²SCAN_eV": -1.77}], "in_r²SCAN": {"bader_charge_without_and_with_the_hole_e": [-0.53, 0.05], "species'_gain_of_bader_electrons_with_the_hole": 0.45, "range_of_the_like_atoms'_initial-state_shifts_from_this_one_eV": [0.0, 0.19], "correction_for_the_hole's_images_already_included_eV": 2.47}}, {"line": "Ga 2p3/2", "atom": "Ga5", "which_is": "surface Ga bonded to 5 O, and to F of the species", "atoms_like_it_with_itself": 1, "bond_lengths_ang": {"O": [1.88, 1.89, 1.9, 1.96, 2.07], "species F": [2.14]}, "height_over_the_clean_face's_outermost_heavy_atom_ang": -1.9, "binding_energy_eV": {"r²SCAN": 1122.59, "HSE06": 1122.76, "PBEsol": 1122.32}, "shifts": [{"from": "the substrate's own line", "eV": {"r²SCAN": 0.1, "HSE06": 0.1, "PBEsol": 0.1}, "initial-state_part_in_r²SCAN_eV": -0.12, "final-state_part_in_r²SCAN_eV": 0.22}], "in_r²SCAN": {"bader_charge_without_and_with_the_hole_e": [2.0, 2.43], "correction_for_the_hole's_images_already_included_eV": 2.32}}, {"line": "Ga 2p3/2", "atom": "Ga6", "which_is": "surface Ga bonded to 5 O, and to F of the species", "atoms_like_it_with_itself": 1, "bond_lengths_ang": {"O": [1.88, 1.9, 1.9, 2.02, 2.12], "species F": [2.06]}, "height_over_the_clean_face's_outermost_heavy_atom_ang": -1.9, "binding_energy_eV": {"r²SCAN": 1123.07, "HSE06": 1123.27, "PBEsol": 1122.77}, "shifts": [{"from": "the substrate's own line", "eV": {"r²SCAN": 0.58, "HSE06": 0.61, "PBEsol": 0.54}, "initial-state_part_in_r²SCAN_eV": 0.33, "final-state_part_in_r²SCAN_eV": 0.25}], "in_r²SCAN": {"bader_charge_without_and_with_the_hole_e": [2.02, 2.44], "correction_for_the_hole's_images_already_included_eV": 2.32}}, {"line": "O 1s", "atom": "O7", "which_is": "surface O bonded to Ga, and to Mo of the species", "atoms_like_it_with_itself": 1, "bond_lengths_ang": {"Ga": [1.94], "species Mo": [1.81]}, "height_over_the_clean_face's_outermost_heavy_atom_ang": -1.7, "doubt": "Its energy was slow to settle, probably as electrons drifted into a level that the hole pulls down. So every functional's value may include some or all of that transfer, and a measured line may be split, or lie higher. ", "binding_energy_eV": {"r²SCAN": 537.09, "HSE06": 537.32, "PBEsol": 537.05}, "shifts": [{"from": "the substrate's own line", "eV": {"r²SCAN": 1.35, "HSE06": 1.57, "PBEsol": 1.28}, "initial-state_part_in_r²SCAN_eV": 1.93, "final-state_part_in_r²SCAN_eV": -0.58}], "in_r²SCAN": {"bader_charge_without_and_with_the_hole_e": [-1.02, -0.69], "correction_for_the_hole's_images_already_included_eV": 2.36}}, {"line": "O 1s", "atom": "O8", "which_is": "surface O bonded to 2 H and Ga", "atoms_like_it_with_itself": 1, "bond_lengths_ang": {"H": [0.97, 0.98], "Ga": [2.12]}, "height_over_the_clean_face's_outermost_heavy_atom_ang": -0.1, "binding_energy_eV": {"r²SCAN": 539.72, "HSE06": 539.76, "PBEsol": 539.52}, "shifts": [{"from": "the substrate's own line", "eV": {"r²SCAN": 3.98, "HSE06": 4.01, "PBEsol": 3.75}, "initial-state_part_in_r²SCAN_eV": 2.09, "final-state_part_in_r²SCAN_eV": 1.89}], "in_r²SCAN": {"bader_charge_without_and_with_the_hole_e": [-1.27, null], "correction_for_the_hole's_images_already_included_eV": 2.49}}, {"line": "Ga 2p3/2", "atom": "Ga9", "which_is": "surface Ga bonded to 4 O, and to F of the species", "atoms_like_it_with_itself": 1, "bond_lengths_ang": {"O": [1.84, 1.88, 1.91, 2.05], "species F": [2.01]}, "height_over_the_clean_face's_outermost_heavy_atom_ang": -1.8, "binding_energy_eV": {"r²SCAN": 1122.97, "HSE06": 1123.16, "PBEsol": 1122.66}, "shifts": [{"from": "the substrate's own line", "eV": {"r²SCAN": 0.48, "HSE06": 0.5, "PBEsol": 0.43}, "initial-state_part_in_r²SCAN_eV": 0.3, "final-state_part_in_r²SCAN_eV": 0.18}], "in_r²SCAN": {"bader_charge_without_and_with_the_hole_e": [1.99, 2.4], "correction_for_the_hole's_images_already_included_eV": 2.33}}], "agreement_of_the_functionals": {"shifts_whose_sign_they_agree_on": 8, "shifts_whose_sign_they_disagree_on": 0, "other_shifts_within_0.1_eV_of_zero_in_one_or_more": 1, "their_mean_span": "0.18 eV, or 9% of the shifts' mean size"}, "clean_face's_top_atoms'_binding_energies_in_r²SCAN_eV": ["O bonded to H and Ga, 0.2 Å deep: 536.30", "O bonded to H and Ga, 0.6 Å deep: 536.90", "Ga bonded to 4 O, 1.6 Å deep: 1122.52", "O bonded to H and 2 Ga, 1.7 Å deep: 536.92", "Ga bonded to 5 O, 1.9 Å deep: 1122.60", "Ga bonded to 6 O, 3.2 Å deep: 1122.49", "O bonded to 3 Ga, 1.9 Å deep: 535.66", "O bonded to 4 Ga, 3.3 Å deep: 535.92", "Ga bonded to 4 O, 3.4 Å deep: 1122.70"], "structure": {"about": "In Å, with z along the outward normal. The atoms with lines are numbered, and the rest of the species and the slab's nearest atoms follow.", "cell_ang": [[11.595, 0.0, 0.0], [-2.913, 11.854, 0.0], [0.0, 0.0, 23.0]], "atoms": ["Mo1 0.00 0.00 0.00", "F2 0.34 2.03 -0.25", "F3 -0.14 -1.26 1.36", "F4 1.58 0.41 0.84", "Ga5 2.79 -1.42 -1.96", "Ga6 -3.08 -1.41 -1.95", "O7 -0.28 0.35 -1.75", "O8 -4.23 -1.63 -0.19", "Ga9 -0.62 2.61 -1.92", "F -1.59 -1.26 -0.54", "F 1.09 -1.46 -0.67", "F -1.38 0.77 0.95", "H -3.78 -1.27 0.58", "H -4.17 -2.60 -0.13", "O -0.27 4.42 -1.94", "O -1.68 2.35 -3.45", "O -3.28 -3.28 -1.95", "O 4.17 -1.37 -0.67", "O 2.48 -3.28 -1.98", "O -1.92 -1.39 -3.45", "O 3.91 -1.38 -3.49", "O -3.27 0.48 -1.87", "O -2.17 2.52 -0.81", "Ga -0.30 -0.62 -3.43", "O 2.49 0.52 -1.86", "O -4.54 -1.50 -3.35", "O 0.90 2.54 -3.30", "O 1.30 -1.49 -3.40", "H 0.23 -3.34 -1.10", "H -1.98 2.61 0.13", "H 3.88 -1.37 0.24", "H 5.37 -2.59 -1.35", "H 3.03 1.03 -1.18", "H -2.86 1.07 -1.19", "O -0.25 -3.41 -1.93", "H -3.17 3.71 -1.40"]}, "run_times": ["the ground state of a slab in VASP, in PBEsol and then r²SCAN and then HSE06, with its answer to a field (175 atoms): 5,347 s on 16 vCPUs (AMD EPYC).", "a core hole of a slab in VASP, in PBEsol and then r²SCAN and then HSE06, 9 runs (175 atoms): 2,353 to 3,944 s each on 16 vCPUs (AMD EPYC, Intel Xeon).", "a core hole of a slab in VASP, in r²SCAN and then HSE06 (175 atoms): 3,858 s on 16 vCPUs (Intel Xeon)."]}